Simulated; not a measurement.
{"formula": "V2O5", "space_group": "Cmcm", "property": "point defect", "of": {"defect": "Nb on V's site"}, "method": {"name": "r²SCAN+rVV10 supercell at one k-point, searched from several starting structures in PBEsol, corrected for its size, and set against HSE06's band edges", "program": "VASP 6.6.1, with our DFT code for the band edges and the permittivity, and pydefect 0.10.1 for the correction", "known_error": "Twenty-nine levels of Ti to Cu, nearly all in tetrahedral semiconductors, were 0.2 eV from measured ones on average, but both in gaps of over 3.5 eV were 0.8 too high; formation energies were 0.5 eV off for Schottky and Frenkel pairs, nearly all in halides, and a like calculation of neutral oxygen vacancies was 0.8 eV off; those tests had no 4d or 5d guest."}, "notes": ["Charges from +4 to −2 were calculated, in a supercell of 70 atoms whose images lie 9.7 Å apart. There, at one mean-value k-point, away from Γ, VASP relaxed 25 defect structures with PBEsol, and then, with r²SCAN+rVV10, the best at each charge that the defect held. A relaxation stops, often at its first step in the second functional, once it is predicted to gain under 4 meV more in the first or 8 meV in the second, and that gain is counted. One that runs out of steps may have up to 50 meV left. The size correction (after Kumagai and Oba) uses a static permittivity of 3.4 to 17.3 by axis.", "An electron that might trap itself beside it wasn't sought. This Nb has no valence electron left to give once the defect's charge is 0, so at +2 the further holes are on the host's atoms. Only the nearest neighbours are listed, so longer bonds may be left out.", "The remaining notes are on the crystal's structure and ground state.", "In our tests on thirteen oxides of pentavalent V, the gap in r²SCAN was from 13% narrower than the measured one to 30% wider, and more often wider."], "caution": "Some of these results are doubtful; see the notes after them.", "values": {"stable_charges": null, "transition_levels": null}, "structure": {"cell": {"a": 3.529, "b": 9.737, "c": 11.371}, "sites": [["V", "8f", 0, 0.2031, 0.1047], ["O", "4c", 0, 0.2706, 0.25], ["O", "8f", 0, 0.0433, 0.1197], ["O", "8f", 0, 0.2506, 0.5682]], "relaxed_in": "r²SCAN+rVV10", "starting_structure": "a calculated one from the Alexandria database"}, "ground_state": {"method": "r²SCAN+rVV10", "program": "our DFT code", "energy_above_hull_meV_per_atom": 58, "magnetic_order": "none"}, "notes_on_the_results": {"notes": ["The band edges are HSE06's, by our DFT code, 3.7 eV apart. Aligned by the mean electrostatic potential, HSE06's valence-band top lies 0.62 eV below r²SCAN+rVV10's, and its conduction-band bottom 0.63 eV above r²SCAN+rVV10's, whose gap is 2.46 eV with the supercell's settings. Unless it is said below, a deep level stays put while those edges move, so its depth changes by that edge's shift.", "The defect's levels aren't settled, since at a charge of +4 and +2 the whole cell rearranged. Started from the same rearrangement, the perfect supercell gains nothing that matters in PBEsol, so the rearrangement is the defect's own, and reaches too far for this cell.", "The study goes on without counting those runs of the defect, so none of the numbers below is settled. As the Fermi level rises through the gap, the defect's charge goes from +3 to +2, then 0. (+3/+2) lies 1.22 eV above the valence-band top and 2.48 eV below the conduction-band bottom. (+2/0) lies 1.26 eV above the valence-band top and 2.44 eV below the conduction-band bottom. It takes more than one electron at once (negative U), and there the charge +1 lies 0.37 eV higher.", "At a charge of 0, it has 4 O at 1.74 to 1.99 Å, where V had 4 O at 1.57 to 1.87 Å. At a charge of +2, it has 7 O at 1.97 to 2.14 Å, where V had 5 O at 1.57 to 2.02 Å, and lies 1.5 Å off the site, and one O atom has moved 1.6 Å off its site, and two O have formed a bond of 1.48 Å. At a charge of +3, with one unpaired electron and 86% of the atoms' spin on two O, it has 7 O at 1.91 to 2.20 Å, where V had 5 O at 1.57 to 2.02 Å, and lies 1.6 Å off the site, and one O atom has moved 1.4 Å off its site, and two O have formed a bond of 1.38 Å.", "Formation energy, not settled: 1.63 eV with the Fermi level in mid-gap (−2.11 eV at the valence-band top and 1.63 eV at the conduction-band bottom), with chemical potentials, counted from the elements at 0 K, of −10.18 eV for Nb and −8.16 eV for V, in equilibrium with solid V₃O₇ from the Materials Project and solid NbVO₅ from the Materials Project. By these energies the crystal can't form from O₂ at 1000 K and 1 bar (−1.10 eV for O), so the growth that needs the least of that gas is taken, whether or not it is the best. Where the energy is below zero, the defect would form until it had moved the Fermi level.", "At a charge of +2 the defect can capture an electron from the conduction-band bottom, which frees 2.07 eV. Its luminescence isn't settled, since with the atoms held the charge of +1 didn't stay on the defect, so these numbers are only for information. The atoms then rearrange, by 21.5 amu^½ Å in mass-weighted distance, and give 1.10 eV to phonons, so the emission peaks at 0.97 eV. Of that relaxation, 0.07 eV is the correction for the cell's size, mostly for the ions' polarisation beyond it. The motion and its forces are only those within the cell. An atom moves by 1.5 Å or more, so that distance is too long if a like site lies nearer. By the forces that set off that motion, the phonons' mean energy is 22 meV, and so the Huang–Rhys factor is 50. That makes the band 0.37 eV wide at half its height in the cold, and 0.58 eV at 300 K. The two states' parabolas cross 0.21 eV up, which is the classical barrier to capture without light. Any error in HSE06's gap passes into these energies. This capture is at the level (+2/+1), 1.63 eV above the valence-band top and 2.07 eV below the conduction-band bottom. That isn't among the levels above, since the state at a charge of +1 misses being stable by 0.37 eV where it comes nearest. In that state, with one unpaired electron and 66% of the atoms' spin on one O, it has 5 O at 1.89 to 2.10 Å, where V had 5 O at 1.57 to 2.02 Å, and 2 O atoms have moved 0.8 to 0.9 Å towards the defect's site.", "At a charge of +4 and +2 at least one starting structure didn't settle, or rearranged the whole cell, and is left out. Where Nb has a partly filled d or f shell, its levels are less sure, since r²SCAN misplaces such a shell.", "These further numbers aren't settled. States at a charge of +4 and +2 aren't counted, since the whole cell rearranged. If they are counted, then by r²SCAN+rVV10's own states, at +4, +3, +2, +1 and 0, (+4/+2) lies 0.65 eV above the valence-band top, and (+2/0) lies 1.67 eV above the valence-band top.", "The remaining notes are on the crystal's structure and ground state.", "The crystal lies 58 meV per atom above another structure of this formula, one from our own calculations in space group P4/n.", "Another structure of this formula, a measured one (COD 2020756) in space group Pmmn, lies 44 meV per atom below the crystal."]}, "run_times": {"this_property": ["Our DFT code, r²SCAN single point, 2 runs (14 atoms): 4 s (48 k-points) and 14 s (192 k-points) on 4 vCPUs (AMD EPYC).", "Our DFT code, r²SCAN single point with band energies, 4 runs (14 atoms, 48 k-points): from 6 s (bands at 10 k-points) to 15 s (bands at 77 k-points) on 4 vCPUs (AMD EPYC), summing to 40 s.", "Our DFT code, HSE06 single point with band energies (14 atoms, 54 k-points, bands at 5 k-points): 76 s on 16 vCPUs (AMD EPYC).", "Our DFT code, r²SCAN single point with band energies (14 atoms, 96 k-points, bands at 4 k-points): 9 s on 4 vCPUs (AMD EPYC).", "Our DFT code, r²SCAN DFPT Γ-point phonons, permittivity and Born charges with their ground state (14 atoms, 80 k-points, further k-points of its own for the field's response): 30 s on 16 vCPUs (Intel Xeon).", "pydefect, finite-size charge corrections, 29 runs: 2 to 4 s each on 4 vCPUs (AMD EPYC), summing to 84 s.", "Its runs, timed or not, include those on the perfect crystal, and any on an element, but not those behind its hull of competing phases."]}}